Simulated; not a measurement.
{"formula": "CoRu5Al6", "space_group": "Immm", "property": "magnetic moments under pressure", "method": {"name": "r²SCAN, from cells of slightly less and more volume with the shape and atoms relaxed, at 0 K", "program": "dft", "known_error": "In our tests of r²SCAN on three strongly magnetic metals, the net moment's fall with pressure was within 12% of the measured one in two of them, but three times too small in YFe₂, and in 29 crystals whose d ln m/d ln V was 1 or more, another meta-GGA found no magnetic order in half, and typically differed by a factor of two in the rest."}, "notes": ["The remaining notes are on the crystal's structure and ground state.", "r²SCAN puts the magnetic metals Cr, Fe and Co too low in energy beside many of their compounds, so one that has been made can seem unstable, most of all where that element is among its competing phases."], "caution": "The crystal's structure or ground state is in some doubt; see the notes after the results.", "values": {"log_moment_slope_with_log_volume": 10.7, "hydrostatic_bulk_modulus_GPa": 202}, "structure": {"cell": {"a": 4.185, "b": 5.95, "c": 12.546}, "sites": [["Co", "2a", 0, 0, 0], ["Ru", "2d", 0.5, 0, 0.5], ["Ru", "4i", 0, 0, 0.334], ["Ru", "4j", 0.5, 0, 0.1639], ["Al", "4h", 0, 0.2524, 0.5], ["Al", "8l", 0, 0.2484, 0.1663]], "relaxed_in": "r²SCAN", "starting_structure": "a calculated one from the Alexandria database"}, "ground_state": {"method": "r²SCAN", "program": "dft", "energy_above_hull_meV_per_atom": 9, "magnetic_order": "antiferromagnetic"}, "notes_on_the_results": {"notes": ["With 2% less and more volume (steps of 0.02 in ln V), and the shape and atoms relaxed, in the same magnetic order, the pressure changes by +4.21 and −3.87 GPa, which is a bulk modulus of 202 GPa. Each 1% of volume changes a by 0.33%, b by 0.34% and c by 0.33%.", "The integral of the spin density's size, which is 0.10 μB per atom, changes by −24.56% when squeezed and by +18.35% when stretched, so d ln m/d ln V is 10.73.", "The remaining notes are on the crystal's structure and ground state.", "Only some starts reach its moments, and DFT often gives such a metal moments that the real one lacks, so this one's may not be real."]}, "run_times": {"this_property": ["r²SCAN relaxation in a fixed cell, 8 runs (24 atoms, 288 k-points, spin-polarised): from 55 s (2 steps) to 6.9 min (3 steps) on 16 vCPUs (AMD EPYC), summing to 23 min."]}}